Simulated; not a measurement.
{"formula": "RbCu2VS4", "space_group": "Ama2", "property": "refractive index and optical absorption", "method": {"name": "r²SCAN by independent particles, moved to HSE06's gap, without excitons, local fields, phonons or spin–orbit coupling", "program": "dft", "known_error": "In our tests on 54 crystals with direct gaps over 1.2 eV, it missed the refractive index measured below the gap by 3% on average, while Abbe numbers were about a quarter too high, and absorption near the edge was often only half the measured."}, "notes": ["The onsets share the error of HSE06's gap. In our tests on nine compounds of Cu with an early transition metal, HSE06 was usually too wide, by 0.3 eV on average, and in two such oxides of Ag it was within 0.25.", "Coordinates of k are in the reciprocal axes of the conventional cell.", "The remaining notes are on the crystal's structure and ground state.", "r²SCAN puts Cu's and Ag's filled d levels too high, so such a compound's gap is typically 0.6 to 1.1 eV too narrow, and can close."], "values": {"refractive_index_at_long_wavelengths": 2.44, "electronic_permittivity": 5.94, "refractive_index_at_589_nm": 2.79, "refractive_index_at_589_nm_by_polarisation": {"along a": 2.72, "along b": 2.71, "along c": 2.94}, "birefringence_at_long_wavelengths": 0.149, "birefringence_at_589_nm": 0.227, "abbe_number": null, "onset_of_direct_absorption_at_1_per_μm_eV": 2.27, "onset_above_band_gap_eV": 0.12, "onset_of_direct_absorption_at_10_per_μm_eV": 2.58, "direct_absorption_at_589_nm_per_μm": 0, "efficiency_of_an_ideal_solar_cell_0.5_μm_thick_by_direct_absorption_percent": 16.1}, "structure": {"cell": {"a": 7.404, "b": 18.397, "c": 5.391}, "sites": [["Rb", "4b", 0.25, 0.1826, 0], ["Cu", "4a", 0, 0, 0.2629], ["Cu", "4b", 0.25, 0.396, 0.2464], ["V", "4b", 0.25, 0.3934, 0.7468], ["S", "4b", 0.25, 0.2991, 0.5096], ["S", "4b", 0.25, 0.4927, 0.5137], ["S", "8c", 0.0095, 0.3942, 0.9814]], "relaxed_in": "r²SCAN", "starting_structure": "a measured one from the Crystallography Open Database"}, "ground_state": {"method": "r²SCAN", "program": "dft", "energy_above_hull_meV_per_atom": 0, "magnetic_order": "none"}, "notes_on_the_results": {"notes": ["Every transition is moved up by 0.83 eV, which makes the least direct gap 2.22 eV, as in HSE06. The band gap in HSE06 is 2.15 eV, and without phonons nothing is absorbed between the two.", "The transition across r²SCAN's least direct gap, at the zone-boundary point k = (0, 0.5, 0.5), is forbidden or nearly so: its Kane energy 2|p|²/m is under 0.01 eV. No transition at that point up to 3.0 eV higher has a mean Kane energy of 1 eV.", "The polarisations' onsets lie close together: their spread, from where one reaches 1 per μm to where all do, is 0.03 eV.", "Up to 9 eV, the mean ε₂, smoothed, has peaks of 6.8 at 3.3 eV, 6.7 at 4.1 eV, 5.8 at 6.3 eV and 4.9 at 7.5 eV.", "The mean index rises by 0.4742 from 656 to 486 nm, for an Abbe number of 3.8, which doesn't count, since the crystal absorbs at or near those wavelengths.", "Sunlight (AM1.5G) offers 11.6 mA/cm² above the band gap of 2.15 eV, of which a film 500 nm thick on a mirror, with no reflection at its front, absorbs 9.5 by direct transitions. With only the radiative loss of a perfect absorber with that gap, a film's efficiency would be 16.1%."]}, "run_times": {"this_property": ["HSE06 single point with band energies (16 atoms, 48 k-points, bands at 1 k-point): 52 s on 16 vCPUs (Intel Xeon).", "r²SCAN single point with independent-particle optics, 2 runs (16 atoms, 48 k-points): 51 s (1 k-point for the optics, 34 empty bands) and 11 min (79 empty bands) on 4 vCPUs (Intel Xeon).", "Together these used 59 vCPU-minutes."]}}